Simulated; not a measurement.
{"formula": "BaSr2Pd2", "space_group": "Cmc2_1", "property": "one free layer's structure and bands, and the energy to peel it off the crystal", "method": {"name": "r²SCAN+rVV10", "program": "dft", "known_error": "Layers with moments or a Hubbard U are all but untested against measurement, and in our tests of r²SCAN+rVV10 on others its exfoliation energies lay within the wide scatter of measurements for three crystals and 35% under the one measurement for a fourth, and of gapless layers only graphene has been compared, whose work function it put 0.3 eV too low."}, "notes": ["The layer's values leave out spin–orbit coupling.", "r²SCAN can give a metal moments that the real one lacks, so the layer's may be false, and so may the bands that it has with them.", "The layer was relaxed with about 14 Å of vacuum between its images, keeping its symmetry, and wasn't tested for distortions or unstable vibrations. Its cell is converged to about 0.3% by its stress, with any steps made between relaxations in fixed cells.", "The space group and the ground state are the bulk crystal's, as are the sizes of the errors in the later notes, though their warnings about the method hold for the layer too."], "caution": "Some of these results are doubtful; see the notes after them.", "structure": {"free_layer": {"layer_group_in_its_standard_setting": "pm2_1n", "cell": {"a": 4.576, "b": 6.29, "gamma": 90.0}, "columns": ["element", "x", "y", "height_Å"], "atoms": [["Ba", 0.5, 0.611, -3.28], ["Ba", 0.0, 0.111, 3.28], ["Sr", 0.0, 0.1208, -4.383], ["Sr", 0.0, 0.891, -0.506], ["Sr", 0.5, 0.391, 0.506], ["Sr", 0.5, 0.6208, 4.383], ["Pd", 0.5, 0.1143, -2.354], ["Pd", 0.0, 0.375, -1.721], ["Pd", 0.5, 0.875, 1.721], ["Pd", 0.0, 0.6143, 2.354]], "relaxed_in": "r²SCAN+rVV10"}, "bulk_crystal": {"cell": {"a": 4.513, "b": 23.548, "c": 6.345}, "sites": [["Ba", "4a", 0, 0.1072, 0], ["Sr", "4a", 0, 0.2713, 0.2202], ["Sr", "4a", 0, 0.4351, 0.9934], ["Pd", "4a", 0, 0.1539, 0.4954], ["Pd", "4a", 0, 0.3234, 0.7294]], "relaxed_in": "r²SCAN+rVV10", "starting_structure": "a calculated one from the Alexandria database"}}, "values": {"exfoliation_energy_meV_per_Å2": 50.9, "exfoliation_energy_meV_per_atom": 146, "layer_band_gap_eV": 0.0, "layer_work_function_eV": 2.88, "layer_magnetic_order": "ferromagnetic", "layer_net_moment_μB_per_formula_unit": 0.15, "layer_thickness_between_outermost_nuclei_Å": 8.77, "layer_strain_when_freed_percent": {"least": -0.9, "greatest": 1.4}, "layer_spacing_in_the_crystal_Å": 11.77, "shortest_contact_between_layers_Å": 4.41}, "ground_state": {"method": "r²SCAN+rVV10", "program": "dft", "energy_above_hull_meV_per_atom": 36, "magnetic_order": "none"}, "notes_on_the_results": {"notes": ["Unlike the crystal, the free layer has moments, from a start with parallel spins, which alone was tried.", "The shortest contact between the crystal's layers is Sr–Sr, which may be partly a chemical bond, unlike those in the van der Waals crystals of our tests."]}, "run_times": {"this_property": ["r²SCAN+rVV10 single point, 11 runs (10 atoms): from 17 s (108 k-points, cell with vacuum) to 1.9 min (648 k-points) on 16 vCPUs, summing to 7.7 min.", "r²SCAN+rVV10 relaxation in a fixed cell, 4 runs (10 atoms, 108 k-points, spin-polarised, cell with vacuum): from 51 s (5 steps) to 1.7 min (4 steps) on 16 vCPUs, summing to 4.6 min.", "r²SCAN+rVV10 single point with band energies (10 atoms, 108 k-points, bands at 80 k-points, spin-polarised, cell with vacuum): 2.2 min on 16 vCPUs (Intel Xeon).", "Together these used 3.9 vCPU-hours."]}}